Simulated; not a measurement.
{"formula": "HfO2", "space_group": "Pbca", "property": "band gap", "method": {"name": "HSE06, without phonons or spin–orbit coupling, but for the values that name the coupling", "program": "dft"}, "notes": ["HSE06's band edges were sought on its k-mesh, at points where the ground state's bands lie at or near their edges, and where its own levels pointed to a narrower gap. So a place that symmetry doesn't fix is usually taken from those bands, and is only rough.", "The change that spin–orbit coupling makes to the gap is from HSE06 made self-consistent with it.", "Coordinates of k are in the reciprocal axes of the conventional cell.", "The remaining notes are on the crystal's structure and ground state.", "The measured crystal that matches it was made under high pressure, and may be only metastable at normal pressure.", "A real form can lie above another if it is made at high pressure or temperature. DFT can also misrank two forms, as r²SCAN puts rutile above anatase, and hcp Co above bcc."], "structure": {"cell": {"a": 5.063, "b": 10.012, "c": 5.23}, "sites": [["Hf", "8c", 0.2453, 0.1155, 0.0351], ["O", "8c", 0.0023, 0.0229, 0.7385], ["O", "8c", 0.1275, 0.7102, 0.3742]], "relaxed_in": "r²SCAN", "starting_structure": "a measured one from the Crystallography Open Database"}, "values": {"band_gap_eV": 5.97, "gap_type": "indirect", "valence_top_at": "Γ", "conduction_bottom_at": "near k = (0.36, 0, 0.19)", "least_direct_gap_eV": 6.13, "least_direct_gap_at": "near k = (0.36, 0, 0.14)", "band_gap_with_spin_orbit_eV": 5.96, "least_direct_gap_with_spin_orbit_eV": 6.12}, "measured": ["Measured on HfO2 (monoclinic, P21/c): band gap 5.7 eV.", "Measured on HfO2 (phase not stated): band gap 5.78 eV.", "Measured on HfO2 (amorphous): band gap 5.7 eV (electron energy loss spectroscopy).", "Measured on HfO2 (phase not stated): smallest direct gap 5.9 eV."], "ground_state": {"method": "r²SCAN", "program": "dft", "energy_above_hull_meV_per_atom": 15, "band_gap_eV": 4.83, "band_gap_with_spin_orbit_eV": 4.82, "magnetic_order": "none"}, "notes_on_the_results": {"notes": ["The remaining notes are on the crystal's structure and ground state.", "The crystal lies 15 meV per atom above another structure of this formula, a measured one (COD 1528988) in space group P2_1/c."], "on_the_method": {"known_error": "In our tests on crystals other than halides to which it gave 4 to 6 eV, HSE06 missed 14 measured band gaps by 0.4 eV on average, nearly always too narrow, and 28 edges of absorption by as much, either way."}}, "run_times": {"this_property": ["HSE06 single point with band energies (24 atoms, 18 k-points, bands at 2 k-points): 1.9 min on 16 vCPUs (AMD EPYC).", "HSE06+SOC single point with band energies (24 atoms, 18 k-points, bands at 2 k-points): 8.3 min on 16 vCPUs (AMD EPYC).", "Together these used 2.7 vCPU-hours."]}}